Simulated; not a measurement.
{"formula": "Mg5Rh6Sn", "space_group": "Cmmm", "property": "Mössbauer parameters", "of": {"nucleus": "119Sn"}, "method": {"name": "r²SCAN", "program": "dft", "known_error": "In our tests its isomer shifts missed 27 measured ones by 0.12 mm/s on average, and its splittings were typically a quarter off, and too large for tin(II)."}, "notes": ["The parameters are for atoms at rest. Velocities are for the γ ray of 23.87 keV. The splitting has the sign of eQVzz, for the excited level's tabulated quadrupole moment Q of −132 mb (Stone, IAEA, INDC(NDS)-0833, 2021).", "The isomer shift is against CaSnO₃ or SnO₂, from the density at the nucleus by a straight line that is fitted to the measured shifts of 27 sites. How well it ranks similar crystals hasn't been tested.", "Spin–orbit coupling is left out, which can move the gradients at and beside Sn. In our tests it moved some heavy elements' by next to nothing, and Bi's in Bi₂Se₃ by over half."], "structure": {"cell": {"a": 4.401, "b": 13.174, "c": 6.207}, "sites": [["Mg", "2a", 0, 0, 0], ["Mg", "4i", 0, 0.3339, 0], ["Mg", "4j", 0, 0.33, 0.5], ["Rh", "4l", 0, 0.5, 0.2514], ["Rh", "8n", 0, 0.1659, 0.249], ["Sn", "2d", 0, 0, 0.5]], "relaxed_in": "r²SCAN", "starting_structure": "a calculated one from the Alexandria database"}, "values": {"sites": {"Sn": {"isomer_shift_mm_per_s": 1.29, "quadrupole_splitting_mm_per_s": 0.04, "Vzz_1e21_V_per_m2": -0.47, "asymmetry": 0.59, "Vzz_axis": "along b"}}}, "ground_state": {"method": "r²SCAN", "program": "dft", "energy_above_hull_meV_per_atom": 0, "magnetic_order": "none"}, "notes_on_the_results": {"notes": ["At Sn, a coarser mesh of k-points changes the quadrupole splitting by 0.01 mm/s.", "By Löwdin's projections, Sn's valence shell holds 1.36 s and 2.99 p electrons, of which the p orbital along the axis of Vzz holds 1.00 electrons, and the two across it 1.00 each on average. These counts move charge from anions to cations, so they compare only between sites with like neighbours, and to about 0.03 electron. In our tests an imbalance of under 0.2 electron followed the gradient poorly. In a few test crystals an s electron was worth about +3.6 mm/s of shift, and a p electron −0.4."]}, "run_times": {"this_property": ["r²SCAN single point with electric field gradients (12 atoms, 1,050 k-points): 16 s on 16 vCPUs (AMD EPYC).", "r²SCAN single point with electric field gradients (12 atoms, 480 k-points): 29 s on 4 vCPUs (AMD EPYC).", "r²SCAN single point (12 atoms, 480 k-points): 44 s on 4 vCPUs (AMD EPYC).", "Together these used 9.1 vCPU-minutes."]}}